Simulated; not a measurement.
{"material": "amorphous Si₃₆Se₃₃Te₃₁", "family": "selector and phase-change alloys", "design": {"base": "Te", "second": "Si", "second_percent": 36, "third": "Se", "third_percent": 33, "fourth": null, "fourth_percent": 0}, "nominal_atomic_percent": {"Se": 33.0, "Si": 36.0, "Te": 31.0}, "method": "One cell of this glass, which learned potentials quenched from the melt and DFT then relaxed. One cell's values scatter about the glass's. The melts were cooled under a load, which was chosen to bring six trial glasses near their measured densities. So fast a quench leaves more disorder than a real glass has, and the composition may really crystallise or unmix. VASP then calculated the cells in r²SCAN+rVV10 at one k-point, without spin. A cell counts as relaxed if no force is over 0.15 eV/Å. A learned potential proposes how the ions follow a strain or a field, and directions in which it slides are pinned. That can leave one cell's modulus a fifth too high. The moduli are Voigt's averages, an upper bound. Neighbours are counted within 0.4 Å of the sum of their covalent radii but not across four-membered rings, and their means are over the atoms. The mean bond length averages each kind of bond's median. The formation energy is from the elements' crystals and molecules, whose runs had their own cutoff and k-meshes, with no correction. The electrons' responses are plain r²SCAN's. The spectrum is of independent electrons on a finer mesh, with the empty bands raised by HSE06's shift. Tauc's line is fitted where α is 100,000 to 400,000 per cm. The index is at 1550 nm, from that spectrum alone. The index leaves out the defects' absorption, below the Tauc gap or under 0.25 eV in r²SCAN. A nearly gapless cell's index can be a fifth from the others'.", "check_against_measurements": {"summary": "Against measurements on chalcogenide films and glasses, this method's mean error, and its root-mean-square error in a change, were: density 3% low and 4% (32 cases, and 1 with no value); Young's modulus 14% low and 20% (32 cases); index 7% high and 11% (18 cases); dielectric constant κ 4% high and 24% (8 cases, and 2 with no value); Tauc gap 22% low and 29% (27 cases). Over amorphous materials of all sorts, they were 1% high and 2% for 50 bond lengths, and 1% high and 13% for 53 coordination numbers. Between like materials the Tauc gap did no better than predicting no change. There were too few cases to judge dielectric constant κ. No formation energy or thermal conductivity was compared.", "properties": {"density": {"bar": "met", "least_change_taken_as_resolved": "10%"}, "Young's modulus": {"bar": "missed, with an error in a change of 20%, against a bar of 13% and 44% for predicting no change", "least_change_taken_as_resolved": "22%"}, "refractive index": {"bar": "missed, with an error in a change of 11%, against a bar of 3.5% and 22% for predicting no change", "least_change_taken_as_resolved": "13%"}, "mean bond length": {"bar": "missed, with an error in a change of 2.7% among films, against a bar of 2% and 22% for predicting no change", "least_change_taken_as_resolved": "4%"}, "mean coordination number": {"bar": "missed, with an error in a change of 13% (15% among films), against a bar of 10% and 69% for predicting no change", "least_change_taken_as_resolved": "17%"}}, "failed": {"Tauc gap, between like materials": "an error in a change of 29%, against a bar of 9% and 24% for predicting no change"}}, "atoms_in_the_cell": {"Se": 33, "Si": 36, "Te": 31}, "density_g_per_cm3": 3.708, "youngs_modulus_gpa": 16.769, "mean_coordination": 2.72, "mean_bond_length_angstrom": 2.406, "formation_energy_ev_per_atom": -0.179, "static_dielectric_constant": 7.636, "refractive_index": 2.451, "tauc_gap_ev": 1.665, "bulk_modulus_gpa": 11.032, "shear_modulus_gpa": 6.726, "electronic_dielectric_constant": 5.871, "hse06_gap_between_levels_at_gamma_ev": 1.324, "failures": [], "structure_from_the_learned_potential": {"cubic_cell_side_angstrom": 15.007, "positions_angstrom": {"Se": [[6.695, 5.098, 8.619], [12.414, 9.376, 10.926], [8.437, 7.384, 6.036], [1.473, 13.215, 3.328], [7.714, 1.89, 6.71], [4.239, 2.51, 8.148], [6.003, 3.588, 1.993], [1.131, 12.416, 6.947], [13.128, 5.76, 0.877], [0.002, 1.562, 9.347], [11.352, 7.825, 3.537], [11.995, 9.17, 6.921], [7.309, 1.975, 10.369], [13.896, 4.554, 7.745], [12.381, 4.537, 4.158], [14.806, 7.981, 8.559], [11.411, 12.031, 13.006], [3.826, 12.773, 12.142], [5.24, 8.671, 12.687], [11.64, 5.101, 12.815], [7.406, 1.496, 13.946], [14.019, 1.972, 2.027], [3.48, 0.096, 5.646], [2.246, 11.644, 14.913], [6.226, 14.202, 8.048], [5.728, 11.542, 0.307], [0.045, 3.364, 12.685], [11.228, 8.525, 14.549], [2.775, 14.309, 9.307], [10.529, 12.011, 9.166], [10.779, 1.576, 4.325], [12.116, 0.952, 11.899], [4.075, 14.903, 0.45]], "Si": [[12.323, 9.887, 3.264], [13.783, 1.541, 13.338], [3.849, 10.41, 0.999], [10.952, 9.805, 12.678], [0.983, 10.948, 3.487], [12.702, 6.839, 13.915], [3.172, 10.137, 3.224], [3.672, 8.083, 0.683], [12.918, 2.315, 4.014], [1.641, 2.127, 13.742], [8.23, 5.323, 6.89], [12.914, 10.675, 5.422], [4.207, 0.245, 7.791], [13.167, 0.327, 9.932], [10.17, 0.028, 2.772], [5.157, 1.483, 14.205], [12.544, 2.06, 0.261], [4.698, 3.521, 0.167], [6.5, 2.835, 8.392], [11.643, 4.228, 14.973], [1.989, 7.887, 9.211], [4.239, 14.675, 11.004], [5.551, 7.309, 14.529], [12.513, 7.454, 5.498], [0.796, 8.57, 6.568], [8.573, 11.4, 10.24], [12.06, 11.71, 10.834], [13.662, 2.262, 7.624], [10.352, 12.986, 3.908], [3.202, 7.859, 12.08], [12.204, 5.26, 6.332], [7.816, 2.393, 1.08], [6.472, 14.848, 10.228], [0.244, 10.667, 5.717], [2.612, 12.992, 5.293], [4.108, 12.87, 14.398]], "Te": [[7.483, 3.817, 5.058], [2.291, 3.357, 0.861], [8.634, 9.437, 11.846], [14.562, 8.172, 12.789], [14.904, 7.199, 4.695], [0.582, 14.883, 13.9], [5.483, 5.082, 13.357], [14.095, 12.953, 10.085], [8.489, 10.649, 6.269], [6.927, 10.567, 8.487], [12.301, 13.093, 5.507], [3.761, 1.986, 12.078], [3.222, 8.179, 7.052], [10.894, 0.165, 0.345], [2.284, 9.805, 10.828], [8.171, 13.207, 5.186], [7.68, 0.409, 2.668], [7.846, 13.361, 11.709], [4.518, 11.338, 4.979], [6.996, 9.233, 2.839], [1.9, 6.981, 14.142], [9.407, 4.372, 1.17], [10.443, 11.189, 2.162], [14.349, 10.175, 1.724], [10.395, 4.819, 8.012], [3.221, 7.542, 3.123], [11.523, 1.02, 8.173], [7.761, 7.841, 0.592], [14.72, 1.429, 5.495], [6.2, 7.332, 4.601], [2.948, 5.935, 10.497]]}}, "structure_relaxed_by_dft": {"cubic_cell_side_angstrom": 15.023, "positions_angstrom": {"Se": [[6.785, 5.077, 8.74], [12.815, 9.68, 10.897], [8.464, 7.379, 6.09], [1.497, 13.28, 3.362], [7.72, 1.914, 6.746], [4.265, 2.538, 8.221], [5.8, 3.397, 2.125], [1.087, 12.439, 6.958], [12.946, 5.581, 0.664], [15.001, 1.688, 9.283], [11.517, 7.823, 3.432], [12.063, 9.19, 6.862], [7.374, 1.881, 10.395], [13.892, 4.623, 7.667], [12.287, 4.558, 4.102], [14.889, 8.014, 8.529], [11.394, 12.111, 12.983], [3.761, 12.881, 12.266], [5.251, 8.778, 12.772], [10.926, 4.905, 12.934], [7.358, 1.504, 14.057], [13.881, 1.92, 1.971], [3.416, 0.161, 5.709], [2.404, 11.597, 14.977], [6.181, 14.179, 8.048], [5.866, 11.776, 0.426], [14.938, 3.243, 12.694], [11.577, 8.517, 14.402], [2.74, 14.362, 9.354], [10.539, 12.261, 9.155], [10.729, 1.515, 4.346], [12.074, 0.935, 11.844], [3.995, 15.017, 0.514]], "Si": [[12.453, 9.909, 3.21], [13.686, 1.432, 13.368], [4.087, 10.464, 1.075], [11.278, 9.841, 12.576], [1.093, 10.99, 3.48], [12.509, 6.501, 13.59], [3.308, 10.227, 3.274], [3.837, 8.16, 0.72], [12.821, 2.334, 3.952], [1.579, 2.064, 13.686], [8.247, 5.328, 6.944], [13.014, 10.681, 5.366], [4.187, 0.278, 7.843], [13.202, 0.406, 9.9], [10.089, 14.986, 2.795], [5.1, 1.545, 14.268], [12.373, 1.964, 0.232], [4.659, 3.594, 0.182], [6.538, 2.823, 8.462], [11.364, 4.081, 15.016], [2.028, 7.965, 9.303], [4.23, 14.704, 11.031], [5.681, 7.399, 14.579], [12.602, 7.477, 5.443], [0.891, 8.569, 6.55], [8.697, 11.413, 10.228], [12.111, 11.86, 10.803], [13.65, 2.343, 7.559], [10.39, 12.95, 3.915], [3.11, 8.062, 12.309], [12.192, 5.302, 6.275], [7.678, 2.311, 1.224], [6.469, 14.799, 10.231], [0.318, 10.659, 5.692], [2.599, 13.058, 5.347], [4.156, 12.967, 14.514]], "Te": [[7.362, 3.862, 5.134], [2.201, 3.55, 0.63], [8.96, 9.366, 11.678], [14.285, 6.753, 11.999], [15.006, 7.195, 4.66], [0.52, 14.844, 14.009], [5.586, 5.139, 13.453], [14.153, 13.111, 10.085], [8.458, 10.572, 6.282], [6.953, 10.661, 8.533], [12.42, 13.102, 5.407], [3.772, 2.003, 12.108], [3.301, 8.166, 7.146], [10.79, 0.019, 0.366], [2.226, 9.919, 10.867], [8.263, 13.159, 5.265], [7.583, 0.261, 2.732], [7.761, 13.259, 11.751], [4.545, 11.44, 5.101], [7.131, 9.251, 2.84], [1.762, 7.602, 14.396], [9.345, 4.162, 1.546], [10.554, 11.186, 2.131], [14.487, 10.231, 1.701], [10.435, 4.814, 8.002], [3.354, 7.633, 3.168], [11.543, 1.048, 8.136], [7.926, 7.899, 0.571], [14.666, 1.488, 5.409], [6.249, 7.345, 4.584], [2.97, 6.099, 10.708]]}}, "run_times": ["melt and quench on a learned NEP in LAMMPS, and an anneal on PET-MAD-S 1.6, 6 runs (100 atoms): 916 to 1,300 s each on 4 vCPUs (AMD EPYC).", "r²SCAN+rVV10 relaxation in VASP, 6 runs (100 atoms): 611 to 2,342 s each on 16 vCPUs (AMD EPYC, Intel Xeon).", "r²SCAN response to a field in VASP, 4 runs (100 atoms): 1,673 to 2,777 s each on 16 vCPUs (AMD EPYC, Intel Xeon).", "r²SCAN+rVV10 force constants in VASP, 4 runs (100 atoms): 589 to 992 s each on 16 vCPUs (AMD EPYC, Intel Xeon).", "r²SCAN+rVV10 elastic constants in VASP, 6 runs (100 atoms): 1,105 to 2,338 s each on 16 vCPUs (AMD EPYC, Intel Xeon).", "HSE06 levels in VASP, 4 runs (100 atoms): 146 to 283 s each on 16 vCPUs (AMD EPYC).", "r²SCAN optical spectrum in VASP, 4 runs (100 atoms): 564 to 742 s each on 16 vCPUs (AMD EPYC, Intel Xeon)."]}